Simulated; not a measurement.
{"formula": "CuP2O6", "space_group": "C2/c", "property": "magnetic ground state among collinear orders", "method": {"name": "r²SCAN", "program": "dft", "known_error": "On insulators without a U in our tests, it told rightly whether a magnet has a net moment or is an antiferromagnet in 124 of 135, missed measured ordered moments by 0.4 μB on average, and gave an order to 9 of 22 that really have none. Its competing phases and elements may have used any of our builds. Put on one zero, their energies agreed within 0.13 meV per atom in nine of ten, but about one magnetic run in fifty ended in another state."}, "notes": ["The moments are spins alone, and a site's is that within a sphere whose radius is about 0.4 of its atom's shortest bond.", "A label such as O1 counts that element's sites, in the structure's order.", "A crystal with this formula and space group has been made, but this one began from another, predicted structure, and needn't have the same arrangement of atoms."], "caution": "Some of these results are doubtful; see the notes after them.", "values": {"magnetic_order": "antiferromagnetic", "kind_of_order_is_decided_in_this_method": false, "net_moment_μB_per_formula_unit": 0.0, "site_moments_μB": {"Cu": [0.74, -0.74], "O1": [0.05, -0.05], "O2": [0.04, -0.04]}, "list_of_orders": [{"order": "the ground state's order (spins opposed in none of the Cu–Cu pairs at 4.65 Å, all at 4.99 Å and all at 5.31 Å)", "energy_meV_per_magnetic_atom": -0.3}, {"order": "spins opposed in all of the Cu–Cu pairs at 4.65 Å, all at 4.99 Å and half at 5.31 Å", "energy_meV_per_magnetic_atom": -0.3}, {"order": "spins opposed in none of the Cu–Cu pairs at 4.65 Å, all at 4.99 Å and none at 5.31 Å", "energy_meV_per_magnetic_atom": -0.2}, {"order": "spins opposed in all of the Cu–Cu pairs at 4.65 Å, half at 4.99 Å and half at 5.31 Å", "energy_meV_per_magnetic_atom": -0.2}, {"order": "parallel spins", "energy_meV_per_magnetic_atom": 0}]}, "structure": {"cell": {"a": 10.481, "b": 11.405, "c": 4.65, "beta": 111.29}, "sites": [["Cu", "4e", 0, 0.2095, 0.25], ["P", "8f", 0.2125, 0.4227, 0.5055], ["O", "8f", 0.1232, 0.3217, 0.5106], ["O", "8f", 0.1364, 0.0899, 0.3457], ["O", "8f", 0.1679, 0.4655, 0.1567]], "relaxed_in": "r²SCAN", "starting_structure": "a calculated one from the Alexandria database"}, "ground_state": {"method": "r²SCAN", "program": "dft", "energy_above_hull_meV_per_atom": 31}, "notes_on_the_results": {"notes": ["By their coarse meshes of k-points, the list's energies can be several meV off.", "The lowest orders that were compared lie within 1 meV per magnetic atom of each other, so in this method the crystal would order only below about 10 K, if at all, unless other pairs of spins couple more strongly.", "The crystal lies 31 meV per atom above another structure of this formula, a measured one (COD 1007060) in space group C2/c too but with its atoms arranged differently.", "The magnetic order is undecided, since the lowest states are too close to rank with confidence. One of them has a net moment of 1.0 μB per formula unit, and the values are for another. Spins are parallel out to 4.65 Å, and opposed in all of the Cu–Cu pairs at 4.99 Å and in all at 5.31 Å. The spins form alternating (110) layers, 3.1 to 4.3 Å apart.", "This is the lowest state found from ten collinear starts. The list's distances and energies, per Cu, are from rougher runs with fewer k-points, on the structure relaxed from parallel spins. With the full k-points, and relaxed only where that promised a gain, this state lies 0.3 meV per Cu below parallel spins. Relaxing this order promised next to no gain, so its structure is the one to which the parallel start relaxed. The gap depends on the order: in r²SCAN and on the same k-points, another state, with a net moment of 1.0 μB per formula unit, has a gap that is 0.08 eV narrower. The list leaves out further states, from −0.1 up.", "Without a U, the gap in r²SCAN of a compound with moments on an open d shell can be several times too narrow."]}}